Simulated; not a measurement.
{"formula": "Ca6Ge2O", "space_group": "P2_1/c", "property": "Bader charges", "method": {"name": "r²SCAN, with Bader's analysis of the density", "program": "our DFT code", "known_error": "In our tests on over 100 crystals, our DFT code's and VASP's mean charges of an element differed by 0.01 e in the median, and by about 0.3 e at most, in perchlorates, where our DFT code's match a calculation with all the electrons."}, "notes": ["A Bader charge is not an oxidation state: in a salt it's usually smaller, and in an alloy it also counts how the atoms share the space.", "Our own script averages the atoms' charges, and gives any maximum of the density on a bond between two like atoms of a non-metal or metalloid to those atoms."], "caution": "The crystal's structure or ground state is in some doubt; see the notes after the results.", "structure": {"cell": {"a": 6.779, "b": 6.91, "c": 11.775, "beta": 125.1}, "sites": [["Ca", "4e", 0.1741, 0.0142, 0.2442], ["Ca", "4e", 0.2381, 0.7151, 0.0366], ["Ca", "4e", 0.3221, 0.2024, 0.0376], ["Ge", "4e", 0.2604, 0.0425, 0.7502], ["O", "2a", 0, 0, 0]], "relaxed_in": "r²SCAN", "starting_structure": "a calculated one from the Alexandria database"}, "values": {"mean_charges_e": {"Ca": 1.29, "Ge": -2.59, "O": -1.57}, "mean_basin_volumes_Å3": {"Ca": 16.1, "Ge": 50.0, "O": 16.6}, "electrons_outside_the_atoms_per_formula_unit": 0.98}, "ground_state": {"method": "r²SCAN", "program": "our DFT code", "energy_above_hull_meV_per_atom": 65, "magnetic_order": "none"}, "notes_on_the_results": {"notes": ["The density has maxima away from the nuclei, whose 0.98 electrons per formula unit belong to no atom.", "The basins leave out 6% of the cell, where the density is under 0.001 electrons per bohr³ or belongs to no atom.", "The remaining notes are on the crystal's structure and ground state.", "Learned potentials relaxed some other structures of this formula and put them higher, and DFT didn't calculate them, so one may still be lower.", "At its size, the gap in r²SCAN is typically 20 to 40% too narrow, by our tests, and can be under half the real one."]}, "run_times": {"this_property": ["Our DFT code, r²SCAN single point with Bader charges (18 atoms, 96 k-points): 15 s on 16 vCPUs (AMD EPYC)."]}}